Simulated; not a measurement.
{"material": "amorphous SiO₂/largely crystalline HfO₂ with an oxide layer of 75% Ge and 25% Pa", "family": "dipole layers between amorphous silica and largely crystalline hafnia", "design": {"dopant": "Pa", "codopant": "Ge", "share": 75}, "added_cations_1e14_per_cm2": {"Ge": 5.44, "Pa": 1.81}, "method": "Learned potentials made this structure. NEP89 quenched the two films, and PET-MAD relaxed them, and then, with every mass set to 25 u, melted the middle of the stack at 5000 K, held it at 3200 K for 4.5 ps, cooled it to 1400 K in 9 ps and then to 100 K, and relaxed it. r²SCAN at 500 eV (PAW, Γ point, dipole correction) then relaxed it for up to 12 steps, towards 0.12 eV/Å. Atoms tagged 0 stayed where the potentials put them, and those tagged 2 moved as one body. The undoped stacks' and crystalline oxides' values were calculated beforehand in the DFT code, with the same PAW files. A threshold shift is the vacuum step of a blank, which is the same stack with a layer of HfO₂, less this stack's.", "check_against_measurements": "This method missed its check: for six elements, differences between mean shifts were 0.32 V off, where 0.25 was allowed and predicting no change gives 0.44. That supports a large change's direction, and not its size. The other quantities are unchecked. No measured shift was compared for Ge. No measured shift was compared for Pa.", "limits": "There is no silicon channel, gate metal or fixed charge, and the layer was put at the interface by hand. The potentials have no explicit long-range electrostatics. PET-MAD's energies favour large dipoles more than r²SCAN's do, so it probably exaggerates differences between layers. The slab's free faces can set its gap. The melt's height is fixed by an assumed volume for each oxide, which the added thickness mostly repeats.", "note": "This is one small glass. Its step scatters from glass to glass by 0.6 to 1.2 V, depending on the layer, so only the mean of many is a prediction. A state's shares are as the DFT code divides it among the atoms, and another division would give other shares.", "zero_of_the_shifts": "The blank only adds HfO₂ to HfO₂, which should shift nothing, yet its vacuum step lies 0.26 ± 0.05 V from that of the stack with no layer, for an unknown cause. So the zero of these shifts is unsure by about that much, and those from the blank were mostly more negative than the measured ones. This layer's mean shift is negative from the blank and positive from the stack with no layer, so the calculation doesn't show which way it moves a threshold.", "threshold_shift_of_all_cells_V": {"mean": -0.126, "standard_error": 0.066, "cells": 125, "mean_from_the_stack_with_no_layer": 0.135}, "r2SCAN": {"vacuum_step_hafnia_less_silica_eV": -1.671, "slab_gap_eV": 3.361, "highest_filled_state_shares": {"O": 0.95, "Si": 0.02, "Hf": 0.02, "Ge": 0.01, "Pa": 0.0}, "lowest_empty_state_shares": {"O": 0.3, "Si": 0.0, "Hf": 0.08, "Ge": 0.14, "Pa": 0.49}, "threshold_shift_V": -0.006, "largest_force_left_eV_per_angstrom": 0.09, "dopants": {"Ge": {"effective_coordination_number": 3.95, "oxygen_bond_angstrom": 1.757, "share_of_its_oxygens_on_Si": 0.35, "share_of_its_oxygens_on_Hf": 0.57}, "Pa": {"effective_coordination_number": 4.14, "oxygen_bond_angstrom": 2.098, "share_of_its_oxygens_on_Si": 0.0, "share_of_its_oxygens_on_Hf": 0.7}}, "Si_O_Si_bridges": 43, "oxygens_on_one_Si": 10, "O_O_bonds": 0}, "structure_from_the_learned_potentials": {"cell_angstrom": [10.5, 10.5, 29.0], "elements": "O O O O Si O O Si Si Si O O Si O O O O Si Si O O O O O Si Si O Si O O O O O Si Si Si O Si Si Si Si O O O O O O Si O O O O O O O O O O Si Si Si O O Si O O Si O O O Si O O O Hf O O Hf O O O Hf O O Hf O Hf Hf O O O O Hf Hf Hf O O O Hf Hf O O O O O O O Hf Hf Hf Hf O O Hf Hf O O O O Hf O O Hf Hf O Hf O Hf O O O Hf O O O O O O Hf O O O O O O Ge Pa O O O O O O O O O O O O O Pa Ge O Ge Ge O Ge O Ge", "tags": "0100101111100111011011101001101010000000011100100110101000010000011011102121121212222122211211122112222222111111122211111211211212121212222212111111111111111111111111111", "positions_angstrom": [[6.782, 2.084, 7.279], [9.635, 6.865, 10.101], [2.41, 1.189, 8.076], [6.141, 0.869, 5.039], [10.271, 5.43, 9.581], [6.708, 7.78, 6.307], [3.186, 5.074, 12.224], [0.198, 1.09, 11.182], [7.762, 4.789, 10.63], [6.274, 8.355, 11.786], [9.222, 4.299, 10.144], [4.824, 8.987, 5.16], [7.979, 6.825, 6.725], [6.69, 3.601, 10.677], [4.566, 5.779, 10.077], [7.923, 5.785, 11.959], [10.348, 5.186, 7.961], [2.541, 0.344, 9.444], [8.129, 7.25, 9.575], [9.706, 1.882, 7.681], [1.623, 1.194, 10.446], [7.238, 8.289, 10.436], [7.246, 5.878, 9.547], [5.014, 4.557, 7.476], [5.448, 2.59, 10.353], [10.426, 5.354, 6.345], [1.465, 5.712, 5.893], [9.914, 3.309, 13.114], [2.089, 9.325, 9.125], [2.702, 5.34, 8.171], [8.284, 3.467, 12.95], [10.083, 3.88, 5.789], [10.397, 2.515, 11.816], [9.359, 0.531, 8.516], [7.016, 2.098, 5.666], [4.957, 0.007, 5.767], [5.346, 5.989, 5.217], [6.513, 0.741, 8.136], [1.21, 9.049, 7.799], [5.143, 7.518, 5.827], [9.977, 2.309, 6.135], [5.056, 7.273, 11.939], [0.415, 0.021, 12.381], [1.632, 7.052, 12.932], [9.336, 6.486, 5.85], [7.905, 10.429, 8.154], [3.969, 0.135, 10.112], [2.366, 6.455, 7.044], [0.948, 1.643, 5.8], [5.523, 4.755, 12.738], [6.141, 1.342, 9.57], [7.331, 5.355, 6.915], [7.208, 8.082, 13.063], [8.602, 1.874, 5.326], [4.27, 3.377, 9.54], [1.222, 7.476, 7.589], [6.362, 3.542, 5.266], [3.753, 7.246, 6.69], [2.174, 0.802, 6.48], [4.59, 5.727, 11.741], [5.979, 4.816, 6.196], [10.334, 9.829, 8.074], [5.356, 10.391, 7.365], [4.13, 4.898, 8.792], [1.809, 9.721, 6.452], [1.158, 5.318, 10.41], [4.446, 0.293, 11.655], [3.577, 0.885, 5.659], [9.531, 0.74, 10.112], [2.361, 9.618, 19.99], [8.173, 6.81, 13.26], [8.545, 7.534, 8.045], [7.537, 5.781, 22.134], [4.8, 1.072, 15.741], [2.285, 6.9, 22.431], [2.291, 7.024, 20.283], [10.123, 6.636, 16.119], [9.287, 1.648, 22.432], [9.337, 7.415, 20.381], [7.535, 8.307, 21.942], [9.396, 0.8, 16.711], [4.035, 4.316, 23.531], [4.027, 3.059, 21.948], [5.786, 8.272, 23.894], [2.285, 1.651, 22.432], [0.674, 2.459, 18.426], [5.787, 6.898, 22.426], [4.035, 9.565, 23.529], [2.288, 5.466, 23.961], [7.904, 10.355, 19.071], [1.851, 3.679, 16.108], [0.532, 8.306, 21.945], [7.582, 8.394, 19.75], [2.067, 0.784, 18.686], [5.723, 5.827, 18.602], [5.789, 5.464, 23.955], [0.534, 3.057, 21.95], [5.724, 7.104, 20.282], [4.048, 3.166, 19.806], [5.787, 1.649, 22.431], [9.286, 3.021, 23.903], [2.283, 8.273, 23.9], [5.786, 0.213, 23.958], [2.287, 0.215, 23.959], [4.035, 0.534, 22.139], [7.535, 3.056, 21.947], [3.91, 1.869, 18.168], [0.134, 3.634, 19.876], [7.476, 2.903, 19.849], [2.314, 5.75, 18.664], [4.013, 8.512, 19.886], [3.3, 10.205, 12.631], [0.356, 5.364, 18.54], [0.536, 9.562, 23.53], [7.536, 9.561, 23.528], [9.287, 0.211, 23.959], [9.265, 2.085, 20.352], [0.25, 10.348, 19.072], [5.899, 4.338, 19.873], [0.754, 7.538, 14.625], [9.139, 3.88, 16.63], [7.536, 0.532, 22.141], [0.161, 2.366, 16.352], [9.097, 5.9, 17.566], [9.285, 8.27, 23.897], [0.587, 8.4, 19.728], [2.707, 7.273, 15.622], [7.538, 4.315, 23.528], [5.709, 1.853, 20.274], [9.285, 5.464, 23.957], [1.805, 1.092, 16.646], [0.536, 4.313, 23.534], [7.012, 2.357, 17.788], [5.785, 3.024, 23.899], [7.421, 6.999, 18.366], [0.536, 0.53, 22.14], [0.538, 5.779, 22.141], [2.285, 3.023, 23.904], [9.288, 6.898, 22.428], [4.027, 8.309, 21.945], [2.499, 1.806, 20.331], [4.035, 5.783, 22.14], [4.071, 7.198, 18.187], [9.604, 7.387, 13.533], [7.62, 5.804, 14.444], [9.306, 10.21, 18.018], [5.719, 0.347, 17.674], [4.874, 1.882, 11.735], [2.32, 1.66, 14.066], [3.993, 4.636, 18.195], [6.588, 9.518, 16.718], [1.539, 7.753, 18.002], [6.944, 5.069, 17.149], [8.745, 4.412, 19.36], [2.208, 4.318, 20.022], [10.157, 2.489, 14.468], [5.737, 9.858, 11.867], [3.536, 9.703, 17.693], [6.49, 3.317, 15.039], [9.431, 8.452, 18.217], [3.361, 2.428, 15.73], [6.959, 4.373, 13.662], [5.641, 9.537, 19.55], [7.411, 3.515, 16.524], [2.958, 8.192, 17.011], [1.278, 9.458, 14.692], [1.804, 0.081, 13.473], [0.298, 4.686, 13.105], [1.499, 5.545, 12.121]]}, "structure_after_r2SCAN": {"cell_angstrom": [10.5, 10.5, 29.0], "elements": "O O O O Si O O Si Si Si O O Si O O O O Si Si O O O O O Si Si O Si O O O O O Si Si Si O Si Si Si Si O O O O O O Si O O O O O O O O O O Si Si Si O O Si O O Si O O O Si O O O Hf O O Hf O O O Hf O O Hf O Hf Hf O O O O Hf Hf Hf O O O Hf Hf O O O O O O O Hf Hf Hf Hf O O Hf Hf O O O O Hf O O Hf Hf O Hf O Hf O O O Hf O O O O O O Hf O O O O O O Ge Pa O O O O O O O O O O O O O Pa Ge O Ge Ge O Ge O Ge", "tags": "0100101111100111011011101001101010000000011100100110101000010000011011102121121212222122211211122112222222111111122211111211211212121212222212111111111111111111111111111", "positions_angstrom": [[6.782, 2.084, 7.279], [9.603, 6.922, 10.102], [2.41, 1.189, 8.076], [6.141, 0.869, 5.039], [10.252, 5.49, 9.574], [6.708, 7.78, 6.307], [3.138, 5.21, 12.173], [0.144, 1.12, 11.195], [7.741, 4.844, 10.62], [6.233, 8.447, 11.746], [9.206, 4.362, 10.145], [4.824, 8.987, 5.16], [7.979, 6.825, 6.725], [6.689, 3.638, 10.65], [4.563, 5.829, 10.036], [7.903, 5.854, 11.947], [10.348, 5.186, 7.961], [2.5, 0.371, 9.462], [8.099, 7.3, 9.571], [9.706, 1.882, 7.681], [1.555, 1.233, 10.432], [7.199, 8.36, 10.401], [7.213, 5.933, 9.546], [5.014, 4.557, 7.476], [5.455, 2.622, 10.341], [10.426, 5.354, 6.345], [1.465, 5.712, 5.893], [9.825, 3.398, 13.079], [2.075, 9.342, 9.134], [2.702, 5.34, 8.171], [8.192, 3.549, 12.938], [10.083, 3.88, 5.789], [10.296, 2.538, 11.821], [9.359, 0.531, 8.516], [7.016, 2.098, 5.666], [4.957, 0.007, 5.767], [5.346, 5.989, 5.217], [6.513, 0.741, 8.136], [1.21, 9.049, 7.799], [5.143, 7.518, 5.827], [9.977, 2.309, 6.135], [4.995, 7.391, 11.874], [0.41, 0.094, 12.428], [1.613, 7.103, 13.069], [9.336, 6.486, 5.85], [7.905, 10.429, 8.154], [3.909, 0.189, 10.168], [2.366, 6.455, 7.044], [0.948, 1.643, 5.8], [5.496, 4.885, 12.66], [6.118, 1.354, 9.562], [7.331, 5.355, 6.915], [7.164, 8.162, 13.022], [8.602, 1.874, 5.326], [4.261, 3.398, 9.548], [1.222, 7.476, 7.589], [6.362, 3.542, 5.266], [3.753, 7.246, 6.69], [2.174, 0.802, 6.48], [4.546, 5.84, 11.687], [5.979, 4.816, 6.196], [10.334, 9.829, 8.074], [5.356, 10.391, 7.365], [4.13, 4.898, 8.792], [1.809, 9.721, 6.452], [1.134, 5.438, 10.417], [4.418, 0.385, 11.693], [3.577, 0.885, 5.659], [9.498, 0.723, 10.12], [2.109, 10.127, 20.053], [8.157, 6.916, 13.219], [8.545, 7.534, 8.045], [7.291, 6.312, 22.165], [4.64, 1.461, 15.916], [2.039, 7.431, 22.462], [2.038, 7.53, 20.314], [9.928, 7.021, 16.141], [9.041, 2.18, 22.463], [9.084, 7.917, 20.42], [7.289, 8.838, 21.973], [9.119, 1.279, 16.781], [3.789, 4.848, 23.562], [3.781, 3.591, 21.978], [5.539, 8.804, 23.924], [2.039, 2.183, 22.463], [0.464, 2.936, 18.454], [5.541, 7.43, 22.456], [3.788, 10.097, 23.559], [2.042, 5.997, 23.991], [7.663, 10.868, 19.187], [1.636, 4.026, 16.037], [0.286, 8.838, 21.975], [7.321, 8.861, 19.766], [1.823, 1.258, 18.747], [5.496, 6.303, 18.612], [5.542, 5.996, 23.985], [0.287, 3.589, 21.98], [5.496, 7.596, 20.299], [3.8, 3.667, 19.821], [5.54, 2.18, 22.461], [9.04, 3.553, 23.933], [2.037, 8.805, 23.931], [5.539, 0.744, 23.988], [2.04, 0.746, 23.989], [3.789, 1.066, 22.169], [7.289, 3.588, 21.977], [3.651, 2.344, 18.202], [-0.07, 4.121, 19.889], [7.253, 3.419, 19.879], [2.081, 6.246, 18.674], [3.747, 8.991, 19.919], [3.295, 10.364, 12.728], [0.137, 5.832, 18.548], [0.289, 10.093, 23.56], [7.29, 10.093, 23.558], [9.04, 0.743, 23.99], [9.037, 2.603, 20.386], [-0.002, 10.847, 19.117], [5.666, 4.835, 19.896], [0.653, 7.748, 14.664], [8.932, 4.302, 16.631], [7.29, 1.063, 22.171], [-0.064, 2.784, 16.375], [8.862, 6.322, 17.583], [9.039, 8.802, 23.928], [0.335, 8.904, 19.769], [2.506, 7.467, 15.84], [7.291, 4.846, 23.558], [5.474, 2.348, 20.268], [9.038, 5.996, 23.987], [1.572, 1.5, 16.689], [0.29, 4.845, 23.564], [6.804, 2.827, 17.846], [5.538, 3.556, 23.929], [7.224, 7.394, 18.427], [0.29, 1.062, 22.17], [0.292, 6.31, 22.171], [2.038, 3.555, 23.935], [9.042, 7.429, 22.458], [3.781, 8.84, 21.975], [2.243, 2.329, 20.367], [3.789, 6.314, 22.17], [3.838, 7.659, 18.248], [9.584, 7.518, 13.463], [7.595, 5.935, 14.415], [9.036, 10.707, 18.093], [5.512, 0.829, 17.877], [4.883, 1.958, 11.735], [2.236, 1.853, 14.118], [3.749, 5.103, 18.229], [6.336, 9.882, 17.05], [1.293, 8.284, 18.05], [6.684, 5.5, 17.13], [8.527, 4.897, 19.348], [1.978, 4.836, 20.054], [10.045, 2.66, 14.479], [5.709, 9.947, 11.874], [3.33, 10.135, 17.763], [6.351, 3.592, 15.054], [9.157, 8.954, 18.266], [3.16, 2.766, 15.79], [6.904, 4.522, 13.619], [5.371, 10.051, 19.708], [7.2, 3.944, 16.543], [2.73, 8.638, 17.055], [1.287, 9.65, 14.776], [1.782, 0.264, 13.527], [0.221, 4.764, 13.039], [1.445, 5.667, 12.134]]}, "run_times": ["melt and quench of 2 cells with the learned potential PET-MAD, 64 runs (169 atoms): 3,075 to 6,263 s each on 4 vCPUs (AMD EPYC, Intel Xeon).", "r²SCAN relaxation, 128 runs (169 atoms): 196 to 2,552 s each on 16 vCPUs (AMD EPYC, Intel Xeon).", "HSE06 single point, 4 runs (169 atoms): 433 to 587 s each on 16 vCPUs (AMD EPYC)."]}